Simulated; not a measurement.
{"formula": "Cu3Nb2O8", "space_group": "P-1", "property": "altermagnetism and spin splitting", "method": {"name": "r²SCAN", "program": "dft", "known_error": "Its classing of a given order agreed with a second analysis for all 137 antiferromagnets in our tests, so it is as sure as the calculated order and structure."}, "notes": ["In the calculated order, spins are parallel out to 2.91 Å, and opposed in all of the Cu2–Cu2 pairs at 3.06 Å and in all at 3.13 Å. An element's sites are numbered as they come in the structure. The real crystal's pattern can be another.", "The remaining notes are on the crystal's structure and ground state.", "r²SCAN can choose the wrong magnetic order, or give one to a crystal that really has none."], "caution": "The crystal's structure or ground state is in some doubt; see the notes after the results.", "structure": {"cell": {"a": 5.184, "b": 5.468, "c": 6.039, "alpha": 73.09, "beta": 82.62, "gamma": 66.15}, "sites": [["Cu", "1a", 0, 0, 0], ["Cu", "2i", 0.4617, 0.0691, 0.2392], ["Nb", "2i", 0.2203, 0.5419, 0.6535], ["O", "2i", 0.171, 0.3105, 0.4016], ["O", "2i", 0.2385, 0.2022, 0.8987], ["O", "2i", 0.2657, 0.7446, 0.8329], ["O", "2i", 0.3625, 0.738, 0.3693]], "relaxed_in": "r²SCAN", "starting_structure": "a calculated one from the Materials Project"}, "values": {"is_altermagnet": false, "largest_spin_moment_within_a_sphere_μB": 0.66}, "measured": ["Measured: ordered moment 0.69 μB (triclinic, polar helicoidal magnetic phase, powder, for Cu, 1.6 K).", "Measured: ordered moment 0.89 μB (for Cu, the larger of two copper sites' moments, at 1.6 K, by neutron diffraction, on a powder)."], "ground_state": {"method": "r²SCAN", "program": "dft", "energy_above_hull_meV_per_atom": 28, "magnetic_order": "antiferromagnetic"}, "notes_on_the_results": {"notes": ["It isn't an altermagnet, since a translation takes one spin's atoms to the other's, which makes the two spins' bands the same at every k-point. None of the orders that were searched is one.", "The remaining notes are on the crystal's structure and ground state.", "Without a U, the gap in r²SCAN of a compound with moments on an open d shell can be several times too narrow."]}}